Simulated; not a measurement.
{"formula": "Rb3TlNp2Te6", "space_group": "C2/m", "property": "Mössbauer parameters", "of": {"nucleus": "237Np"}, "method": {"name": "r²SCAN+rVV10", "program": "dft", "known_error": "In our tests its isomer shifts missed 6 measured ones by 6 mm/s on average, of a range of 92."}, "notes": ["The parameters are for atoms at rest. They are calculated with harder PAW data than usual. Velocities are for the γ ray of 59.54 keV. The coupling is eQVzz, for the ground level's tabulated quadrupole moment Q of +3886 mb (Stone, IAEA, INDC(NDS)-0833, 2021).", "The isomer shift is against NpAl₂, from the density at the nucleus by a straight line that is fitted to the measured shifts of 6 sites. So few sites, of which only one is in a metal, make the known error itself unsure. The one of Np(VI) was missed by 16 mm/s when it was left out of the fit. We haven't compared this nucleus's calculated couplings with measured ones.", "Spin–orbit coupling is left out, which can move the gradients at and beside Tl, Np and Te. In our tests it moved some heavy elements' by next to nothing, and Bi's in Bi₂Se₃ by over half.", "The gradients are those of the magnetic state, whose order, uneven filling of the orbitals or slight distortion can give a site a gradient or an asymmetry that the structure's symmetry forbids.", "The remaining notes are on the crystal's structure and ground state.", "A partly filled 5f shell has several states in r²SCAN, and a calculation can end in one that is up to 0.1 eV per atom above the lowest, with another gap and another ranking of the magnetic orders. In our tests, r²SCAN's volumes for metals with moments on uranium, plutonium or americium ran from 6% too small to 15% too large.", "The ground state's moments on neptunium are the spins alone, without the orbital moments that spin–orbit coupling brings. The real moments on neptunium, and their order, may be quite different, and in many such metals they vanish.", "DFT can miss strong correlation in the 5f bands of neptunium, so the real states at the Fermi level may be quite different.", "The ground state's two gaps alone don't show whether spin–orbit coupling has inverted the bands.", "r²SCAN+rVV10 can give a metal moments that are too large, or that the real one lacks, and can choose the wrong order."], "caution": "The crystal's structure or ground state is in some doubt; see the notes after the results.", "structure": {"cell": {"a": 8.014, "b": 13.83, "c": 8.806, "beta": 107.46}, "sites": [["Rb", "2a", 0, 0, 0], ["Rb", "4g", 0, 0.3442, 0], ["Tl", "2d", 0, 0.5, 0.5], ["Np", "4h", 0, 0.168, 0.5], ["Te", "4i", 0.21, 0, 0.7011], ["Te", "8j", 0.2513, 0.1791, 0.2931]], "relaxed_in": "r²SCAN+rVV10", "starting_structure": "a calculated one from the Alexandria database"}, "values": {"sites": {"Np": {"isomer_shift_mm_per_s": 10, "quadrupole_coupling_mm_per_s": null}}}, "ground_state": {"method": "r²SCAN+rVV10", "program": "dft", "energy_above_hull_meV_per_atom": 39, "magnetic_order": "ferromagnetic", "kind_of_order_is_decided_in_this_method": false}, "notes_on_the_results": {"notes": ["At Np the calculation gives a quadrupole coupling eQVzz of ±3.13 mm/s, from Vzz = ±1.60 and η = 0.99 (a coarser mesh of k-points changes it by 0.36 mm/s), with Vzz in 10²¹ V/m².", "No quadrupole coupling is given as a value, since the f shell may be partly filled, and this calculation can't be relied on for which of its orbitals are filled.", "No hyperfine field is given, since at Np it usually comes mostly from the 5f electrons' orbital moment, which needs spin–orbit coupling.", "The remaining notes are on the crystal's structure and ground state.", "The magnetic order is undecided, since the lowest states are too close to rank with confidence."]}, "run_times": {"this_property": ["r²SCAN+rVV10 single point with electric field gradients, 2 runs (12 atoms, spin-polarised, 800 eV cutoff): 5.2 min (192 k-points) and 23 min (448 k-points) on 16 vCPUs (Intel Xeon)."]}}